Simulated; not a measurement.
{"formula": "Sr2ZnSn2OS6", "space_group": "P-42_1m", "property": "relaxed structure and ground state", "method": {"name": "vdW-DF-cx", "program": "VASP 6.6.1", "in_general": "The crystal is relaxed with density functional theory in VASP, a plane-wave PAW code, using vdW-DF-cx, a nonlocal van der Waals functional, with spin. DFT starts from a learned potential's guess (PET-MAD or PET-OMat) where that lies near the starting structure, and from the starting structure too where the guess goes far. A few collinear magnetic orders are tried wherever a moment survives, and the relaxation keeps the starting symmetry unless such an order lowers it. All this is at 0 K, for perfectly ordered crystals, without zero-point energy, spin–orbit coupling or a Hubbard U. VASP gives the energies, forces and stresses, and our own optimiser moves the atoms and the cell, with the stress corrected for the finite cutoff."}, "values": {"volume_Å3_per_atom": 24.35, "density_g_per_cm3": 3.9, "formation_energy_eV_per_atom": -1.275, "band_gap_eV": 1.88, "least_direct_gap_eV": 1.9, "magnetic_order": "none"}, "structure": {"cell": {"a": 9.635, "c": 6.294}, "sites": [["Sr", "4e", 0.1555, 0.6555, 0.4905], ["Zn", "2a", 0, 0, 0], ["Sn", "4e", 0.3655, 0.8655, 0.9294], ["O", "2c", 0, 0.5, 0.217], ["S", "4e", 0.3653, 0.8653, 0.3016], ["S", "8f", 0.0636, 0.1611, 0.256]], "relaxed_in": "vdW-DF-cx", "starting_structure": "a measured one from the Crystallography Open Database", "before_relaxation": {"space_group": "P-42_1m", "cell": {"a": 9.664, "c": 6.33}, "sites": [["Sr", "4e", 0.1571, 0.6571, 0.4916], ["Zn", "2a", 0, 0, 0], ["Sn", "4e", 0.3664, 0.8664, 0.9294], ["O", "2c", 0, 0.5, 0.2106], ["S", "4e", 0.366, 0.866, 0.296], ["S", "8f", 0.0637, 0.1642, 0.2521]]}}, "measured": ["The calculation began from the structure of COD 1566786 (Cheng et al., Chemical Science, 2022, doi:10.1039/D2SC00099G)."], "notes_on_the_results": {"notes": ["Relaxed Sr₂ZnSn₂OS₆: space group P-42_1m, 24 atoms in the primitive cell, 24.35 Å³ per atom, 3.90 g/cm³", "Neighbours: Sr has 1 O at 2.73 Å and 7 S at 3.09 to 3.14 Å. Zn has 4 S at 2.32 Å [ZnS₄ tetrahedron, angles 92 to 119°]. Sn has 1 O at 2.05 Å and 3 S (1 at 2.34 and 2 at 2.39 Å) [SnOS₃ tetrahedron, angles 97 to 119°]. O has 2 Sn at 2.05 Å (127° apart) and 2 Sr at 2.73 Å. S1 has 1 Sn at 2.34 Å and 3 Sr (2 at 3.09 and 1 at 3.10 Å). S2 has 1 Zn at 2.32 Å, 1 Sn at 2.39 Å (Zn–S–Sn 107°) and 2 Sr at 3.12 and 3.14 Å. The shortest Sn–Sn distance is 3.66 Å, Zn–Sn 3.78 Å and Sr–Sn 3.85 Å.", "Formation energy: −1.275 eV per atom, from fcc Sr (space group Fm-3m), hcp Zn (space group P6_3/mmc), white Sn (space group I4_1/amd; vdW-DF-cx puts this form 56 meV per atom lower than grey Sn), O₂ molecules and orthorhombic S₈ (space group Fddd).", "Magnetism: no moments survive from a start with parallel spins.", "Band gap (vdW-DF-cx): 1.88 eV, indirect, from M to Γ. The least direct gap is 1.90 eV, at Γ."]}, "run_times": {"this_calculation": ["The learned potential PET-MAD, first guess at the structure, which DFT may not use (24 atoms): 14 s on 4 vCPUs (AMD EPYC).", "VASP, vdW-DF-cx single point, 2 runs (24 atoms): 2.1 min (45 k-points) and 2.8 min (8 k-points, spin-polarised, light settings) on 32 vCPUs (Intel Xeon).", "The learned potential PET-OMat, finite-difference Hessian to precondition DFT's relaxation (24 atoms): 10 s on 4 vCPUs (AMD EPYC).", "VASP, vdW-DF-cx relaxation (24 atoms, 8 k-points, 3 steps): 4.2 min on 32 vCPUs (AMD EPYC).", "VASP, vdW-DF-cx single point with band energies (24 atoms, 16 k-points, bands at 50 k-points): 7.5 min on 32 vCPUs (AMD EPYC).", "Together these used 8.8 vCPU-hours."]}}